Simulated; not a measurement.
{"material": "Hf0.5Zr0.5O2 with Ge on 18.8% of the cation sites, stress-free", "series": ["Hf0.5Zr0.5O2 with 6 X on cation sites, in a cell of 32 formula units, stress-free: the element X changes", "Hf0.5Zr0.5O2 with n Ge on cation sites, in a cell of 32 formula units, stress-free: the number n changes", "Fluorite oxides with 6 Ge on cation sites, in a cell of 32 formula units, stress-free: the host changes"], "method": "Plane-wave PAW DFT in our DFT code, with static nuclei, in a neutral periodic cell of 32 formula units, Hf13Zr13Ge6O64. Structures were searched with the learned potential PET-MAD, which also proposed the steps, and relaxed on r²SCAN+rVV10's forces at the k-point (¼, ¼, ¼). Values in r²SCAN, PBEsol and LDA are each relaxed again in that functional, on its own lattice, and HSE06's are single points on the r²SCAN+rVV10 structures. Energies, gaps and charges are taken on four k-points that include Γ, after a search for lower electronic states, which also tries spin in the main method, and in the others if the gap is narrow. A gap is between the last filled and the first empty level there, a defect's included. The smooth cutoff is centred at 570 eV, or 510 eV in HSE06. The cell's edges are free and its angles held, but for the monoclinic phase's own. The polar phase's long axis is a, its polar and spacer layers alternate along b, and its polar axis is c. Space groups are those of the pure oxides. Each phase was tested for a plateau by relaxing its atoms further, towards 0.001 eV/Å, and then its cell if they moved, and any fall of over 0.5 meV per formula unit was kept. The cations are in one fixed quasi-random arrangement. Coordinations are Hoppe's effective ones, with their weighted bond lengths. The search for the tetragonal phase leans against forms in which Hf and Zr lose their eighth bond, and of two searches for a sevenfold phase, one that keeps it whole is preferred to one that half collapses. Two cells' levels are lined up by the mean electrostatic potential at their O atoms. There is no vibrational, surface or interface energy.", "known_errors": ["The checks against measurements give mean differences, for r²SCAN+rVV10 unless another method is named. Our marks were set beforehand. A value's is in brackets, and changes between compositions or stresses have to be within 50% of their size, with 80% going the right way.", "The polar phase's lattice constants, against measured ones of HfO2 with Ce, Y or Zr and of ZrO2: 0.6% off on 16 values (mark 1%). This met our marks.", "The HSE06 gap, against a film of Hf0.5Zr0.5O2: 6% too high on 1 value (mark 10%). This met our marks.", "The tetragonal phase's energy over the monoclinic's at 0 K, against the heats of that change in hot HfO2 and ZrO2: 28% too high on 2 values (mark 30%); the change is 98% off. This missed our marks.", "Whether the dopants with which one lab found a high remanent polarisation (Y, La, Sr, Ba, Nd, Sm and Er) favour polar over monoclinic HfO2, at 6.25%, more than those with a low one (Al, Ga, In, Mg, Co and Ni): 42 of 42 pairs go the right way. This met our marks. The order within either group wasn't tested.", "Which way HfO2's phases move with more Y, Sr, Ba, Mg or Ce, against experiment: 5 of 6 go the right way. This met our marks. The wrong one is Mg's.", "Other dopants weren't checked, nor the effects of vacancies or strain.", "VASP's r²SCAN+rVV10 differs by 6% on 23 energies (of 36 meV per formula unit on average).", "In undoped crystals, on 33 energies (of 47 meV per formula unit on average), the differences from the RPA are 6% for r²SCAN+rVV10, 33% for r²SCAN, 13% for PBEsol, 35% for LDA and 50% for HSE06.", "A doped cell's stress-free phases are searched twice, the second time harder. So a lower form may remain.", "Another quasi-random arrangement of the dopants changed 84 energies between phases by 24% on average, and 28 meV per formula unit at most."], "doubts": ["Some of these results are doubtful; see the notes after them."], "energy_over_the_polar_phase_meV_per_formula_unit": {"monoclinic (P2₁/c)": {"r²SCAN+rVV10": -33.7, "PBEsol": -43.5, "LDA": -36.0, "HSE06": -54.4, "methods_agree_on_the_sign": "yes among these, but the polar phase isn't kept in r²SCAN"}, "antipolar orthorhombic (Pbca)": {"r²SCAN+rVV10": 66.7, "PBEsol": 61.4, "LDA": 51.2, "HSE06": 81.6, "methods_agree_on_the_sign": "yes among these, but the polar phase isn't kept in r²SCAN"}, "tetragonal (P4₂/nmc)": {"r²SCAN+rVV10": -38.0, "PBEsol": -32.8, "LDA": -40.4, "HSE06": -35.4, "methods_agree_on_the_sign": "yes among these, but the polar phase isn't kept in r²SCAN"}, "non-polar orthorhombic (Pbcn)": {"r²SCAN+rVV10": -1.4, "HSE06": -7.8, "methods_agree_on_the_sign": "too close to tell among these, but the polar phase isn't kept in r²SCAN, and there is no value in PBEsol and LDA"}}, "lowest_of_these": {"r²SCAN+rVV10": "tetragonal", "PBEsol": "monoclinic", "LDA": "tetragonal", "HSE06": "monoclinic"}, "r²SCAN+rVV10_over_the_polar_phase_in_two_other_quasi_random_arrangements_searched_once_meV_per_formula_unit": ["no polar phase was found", "no polar phase was found"], "changes": {"from": "Hf0.5Zr0.5O2, stress-free", "the monoclinic (P2₁/c) phase's energy over the polar phase's, in meV per formula unit": {"r²SCAN+rVV10": 5.2, "PBEsol": 12.9, "LDA": 8.2, "HSE06": 11.2, "methods_agree_on_the_sign": "yes among these, but the polar phase isn't kept in r²SCAN"}, "the antipolar orthorhombic (Pbca) phase's energy over the polar phase's, in meV per formula unit": {"r²SCAN+rVV10": 83.5, "PBEsol": 75.4, "LDA": 67.1, "HSE06": 92.1, "methods_agree_on_the_sign": "yes among these, but the polar phase isn't kept in r²SCAN"}, "the tetragonal (P4₂/nmc) phase's energy over the polar phase's, in meV per formula unit": {"r²SCAN+rVV10": -91.9, "PBEsol": -83.3, "LDA": -79.6, "HSE06": -89.6, "methods_agree_on_the_sign": "yes among these, but the polar phase isn't kept in r²SCAN"}, "the non-polar orthorhombic (Pbcn) phase's energy over the polar phase's, in meV per formula unit": {"r²SCAN+rVV10": -89.7, "HSE06": -27.3, "methods_agree_on_the_sign": "yes among these, but the polar phase isn't kept in r²SCAN, and there is no value in PBEsol and LDA"}, "the polar phase's gap, in eV": {"r²SCAN+rVV10": -0.55, "PBEsol": -0.45, "LDA": -0.7, "HSE06": -0.54, "methods_agree_on_the_sign": "yes among these, but the polar phase isn't kept in r²SCAN"}, "the polar phase's last filled and first empty levels, in eV": {"HSE06": [0.05, -0.49]}}, "phases": {"polar orthorhombic (Pca2₁)": {"search": "PET-MAD relaxed 27 starts, of which 0 kept this phase, and r²SCAN+rVV10 refined 2.", "r²SCAN+rVV10": {"a_b_c_A": [5.319, 4.966, 5.031], "volume_per_cation_site_A3": 33.22, "by_element": {"Ge": {"coordination": 5.2, "bond_A": 1.889, "bader_charge_e": 2.52}, "Hf": {"coordination": 6.0, "bond_A": 2.095, "bader_charge_e": 2.73}, "Zr": {"coordination": 6.3, "bond_A": 2.124, "bader_charge_e": 2.69}, "O": {"coordination": 2.9, "bond_A": 2.053, "bader_charge_e": -1.34}}, "mean_anion_shifts_from_fluorite_A": {"tetragonal_along_a": 0.428, "polar_along_c": 0.155, "antipolar_along_c": 0.279}, "rms_shift_from_the_pure_phase_A": 0.28}, "PBEsol": {"a_b_c_A": [5.339, 4.953, 5.029]}, "LDA": {"a_b_c_A": [5.233, 4.93, 4.986]}, "gap_eV": {"r²SCAN+rVV10": 4.03, "PBEsol": 3.58, "LDA": 3.35, "HSE06": 5.18}}, "monoclinic (P2₁/c)": {"search": "PET-MAD relaxed 51 starts, of which 51 kept this phase, and r²SCAN+rVV10 refined 2.", "r²SCAN+rVV10": {"a_b_c_A": [5.356, 5.062, 5.057], "angles_deg": [90.0, 90.0, 97.2], "volume_per_cation_site_A3": 34.01, "by_element": {"Ge": {"coordination": 4.9, "bond_A": 1.867, "bader_charge_e": 2.52}, "Hf": {"coordination": 6.3, "bond_A": 2.107, "bader_charge_e": 2.72}, "Zr": {"coordination": 6.2, "bond_A": 2.118, "bader_charge_e": 2.69}, "O": {"coordination": 2.9, "bond_A": 2.049, "bader_charge_e": -1.33}}}, "r²SCAN": {"a_b_c_A": [5.374, 5.077, 5.072], "angles_deg": [90.0, 90.0, 97.3]}, "PBEsol": {"a_b_c_A": [5.343, 5.064, 5.07], "angles_deg": [90.0, 90.0, 97.7]}, "LDA": {"a_b_c_A": [5.288, 5.022, 5.032], "angles_deg": [90.0, 90.0, 97.7]}, "gap_eV": {"r²SCAN+rVV10": 4.02, "r²SCAN": 4.01, "PBEsol": 3.36, "LDA": 3.38, "HSE06": 5.17}, "last_filled_and_first_empty_levels'_shifts_from_the_polar_phase_eV": {"HSE06": [0.04, 0.03]}}, "antipolar orthorhombic (Pbca)": {"search": "PET-MAD relaxed 75 starts, of which 72 kept this phase, and r²SCAN+rVV10 refined 7.", "r²SCAN+rVV10": {"a_b_c_A": [5.158, 4.991, 5.051], "volume_per_cation_site_A3": 32.51, "by_element": {"Ge": {"coordination": 5.2, "bond_A": 1.895, "bader_charge_e": 2.5}, "Hf": {"coordination": 6.6, "bond_A": 2.126, "bader_charge_e": 2.73}, "Zr": {"coordination": 6.7, "bond_A": 2.137, "bader_charge_e": 2.69}, "O": {"coordination": 3.0, "bond_A": 2.071, "bader_charge_e": -1.34}}}, "r²SCAN": {"a_b_c_A": [5.171, 5.006, 5.066]}, "PBEsol": {"a_b_c_A": [5.159, 4.987, 5.046]}, "LDA": {"a_b_c_A": [5.111, 4.944, 5.004]}, "gap_eV": {"r²SCAN+rVV10": 3.64, "r²SCAN": 3.65, "PBEsol": 2.93, "LDA": 3.0, "HSE06": 4.78}, "last_filled_and_first_empty_levels'_shifts_from_the_polar_phase_eV": {"HSE06": [0.26, -0.14]}}, "tetragonal (P4₂/nmc)": {"search": "PET-MAD relaxed 51 starts, of which 51 kept this phase, and r²SCAN+rVV10 refined 3.", "r²SCAN+rVV10": {"a_b_c_A": [5.257, 4.992, 5.032], "volume_per_cation_site_A3": 33.01, "by_element": {"Ge": {"coordination": 4.8, "bond_A": 1.85, "bader_charge_e": 2.52}, "Hf": {"coordination": 6.2, "bond_A": 2.112, "bader_charge_e": 2.73}, "Zr": {"coordination": 6.2, "bond_A": 2.125, "bader_charge_e": 2.69}, "O": {"coordination": 2.7, "bond_A": 2.04, "bader_charge_e": -1.34}}, "rms_shift_from_the_pure_phase_A": 0.34, "share_of_Hf_and_Zr_with_eight_bonds_of_those_that_vacancies_allow": 0.5}, "r²SCAN": {"a_b_c_A": [5.289, 5.0, 5.049]}, "PBEsol": {"a_b_c_A": [5.248, 4.993, 5.031]}, "LDA": {"a_b_c_A": [5.175, 4.958, 4.984]}, "gap_eV": {"r²SCAN+rVV10": 4.25, "r²SCAN": 4.31, "PBEsol": 3.54, "LDA": 3.53, "HSE06": 5.38}, "last_filled_and_first_empty_levels'_shifts_from_the_polar_phase_eV": {"HSE06": [0.02, 0.22]}}, "non-polar orthorhombic (Pbcn)": {"search": "PET-MAD relaxed 51 starts, of which 51 kept this phase, and r²SCAN+rVV10 refined 2.", "r²SCAN+rVV10": {"a_b_c_A": [5.379, 4.94, 5.047], "volume_per_cation_site_A3": 33.53, "by_element": {"Ge": {"coordination": 5.4, "bond_A": 1.9, "bader_charge_e": 2.54}, "Hf": {"coordination": 5.8, "bond_A": 2.08, "bader_charge_e": 2.73}, "Zr": {"coordination": 6.1, "bond_A": 2.117, "bader_charge_e": 2.69}, "O": {"coordination": 2.8, "bond_A": 2.047, "bader_charge_e": -1.34}}}, "r²SCAN": {"a_b_c_A": [5.58, 4.874, 5.116]}, "gap_eV": {"r²SCAN+rVV10": 4.43, "r²SCAN": 4.34, "HSE06": 5.57}, "last_filled_and_first_empty_levels'_shifts_from_the_polar_phase_eV": {"HSE06": [-0.06, 0.33]}}}, "r²SCAN+rVV10_structure_of_the_polar_phase": {"cell_A": [[10.638, 0.0, 0.0], [0.0, 9.932, 0.0], [0.0, 0.0, 10.062]], "fractional_positions": {"Ge": "0.0281 0.9921 0.0014; 0.2133 0.5044 0.2603; 0.4827 0.2733 0.2709; 0.5303 0.4979 0.5087; 0.4730 0.7620 0.7652; 0.7192 0.4879 0.2576", "Hf": "0.0154 0.0026 0.4965; 0.9809 0.2326 0.7472; 0.0078 0.4946 0.4987; 0.9854 0.7487 0.2488; 0.2601 0.2443 0.5060; 0.2656 0.7321 0.4914; 0.4798 0.2438 0.7538; 0.5324 0.5138 0.9904; 0.4767 0.7420 0.2519; 0.7259 0.9973 0.7529; 0.7714 0.2490 0.9948; 0.7652 0.2346 0.4929; 0.7747 0.7443 0.9985", "Zr": "0.9895 0.2379 0.2399; 0.0262 0.5101 0.9923; 0.9846 0.7444 0.7400; 0.2404 0.0104 0.2542; 0.2369 0.0032 0.7610; 0.2750 0.2692 0.0226; 0.2396 0.5108 0.7347; 0.2725 0.7385 0.9938; 0.5117 0.0167 0.0115; 0.5083 0.0105 0.4959; 0.7318 0.0042 0.2415; 0.7401 0.5086 0.7369; 0.7557 0.7383 0.4879", "O": "0.1568 0.1451 0.1286; 0.1091 0.1404 0.3772; 0.1398 0.1391 0.6296; 0.0829 0.1136 0.8760; 0.0827 0.4026 0.1693; 0.1832 0.4058 0.4175; 0.0726 0.3992 0.6663; 0.1896 0.4085 0.9116; 0.1701 0.6246 0.1225; 0.0912 0.6209 0.3619; 0.1348 0.6387 0.6125; 0.1182 0.6468 0.8664; 0.0697 0.9093 0.1603; 0.1681 0.8891 0.4056; 0.0776 0.9016 0.6641; 0.1761 0.9026 0.9295; 0.4172 0.1534 0.1477; 0.3559 0.1132 0.3884; 0.3880 0.0987 0.6380; 0.3463 0.1213 0.8947; 0.3259 0.3818 0.1895; 0.4377 0.3556 0.4276; 0.3187 0.3386 0.6747; 0.4361 0.3562 0.9226; 0.4233 0.6392 0.0918; 0.3252 0.6257 0.3297; 0.3929 0.5878 0.5822; 0.3745 0.6207 0.8451; 0.3307 0.8699 0.1508; 0.4163 0.8487 0.4167; 0.3220 0.8247 0.6762; 0.4254 0.8638 0.9041; 0.6621 0.1278 0.1051; 0.5981 0.1536 0.3572; 0.6384 0.1271 0.6143; 0.5951 0.1337 0.8671; 0.5758 0.3925 0.1777; 0.6821 0.4039 0.4190; 0.5700 0.3952 0.6590; 0.6837 0.4057 0.9078; 0.6753 0.6071 0.1183; 0.5823 0.6166 0.3662; 0.6432 0.6172 0.5999; 0.6079 0.6562 0.8560; 0.5721 0.8964 0.1697; 0.6677 0.9048 0.4172; 0.5649 0.8794 0.6695; 0.6781 0.9056 0.9275; 0.9133 0.1087 0.0947; 0.8594 0.1042 0.3600; 0.8898 0.1037 0.6113; 0.8343 0.1321 0.8479; 0.8224 0.3592 0.1740; 0.9301 0.3348 0.4163; 0.8242 0.3451 0.6582; 0.9370 0.3479 0.9181; 0.9242 0.6373 0.0996; 0.8345 0.6030 0.3446; 0.8884 0.6092 0.6092; 0.8639 0.6154 0.8627; 0.8205 0.8439 0.1725; 0.9230 0.8391 0.4230; 0.8165 0.8394 0.6684; 0.9307 0.8675 0.9168"}}, "notes_on_the_results": {"doubts": ["The cell that is listed as the polar phase is strongly distorted, and lies 26% of the way to the monoclinic phase. The other energies count from it.", "In r²SCAN, the polar phase relaxed to a structure nearer to the Pbcn phase. It ended 0.15 Å rms from the pure Pbcn phase, with 0 atoms over 0.7 Å from its sites, and 5% of the way to the tetragonal phase.", "The cell that is listed as the monoclinic phase is strongly distorted, and lies 27% of the way to the polar phase.", "The cell that is listed as tetragonal is so only on average. It has distorted with the cell's own period, and only 50% of the Hf and Zr that could have eight bonds keep them. An undistorted tetragonal phase would lie higher.", "In PBEsol, the Pbcn phase relaxed to a structure nearer to the polar phase. It ended 0.29 Å rms from the pure polar phase, with 0 atoms over 0.7 Å from its sites, and 47% of the way to the Pbcn phase.", "In LDA, the Pbcn phase relaxed to a structure nearer to the polar phase. It ended 0.24 Å rms from the pure polar phase, with 0 atoms over 0.7 Å from its sites, and 32% of the way to the Pbcn phase."]}, "run_times": ["one phase's search with PET-MAD, and its r²SCAN+rVV10 relaxations in our DFT code, 15 runs (96 atoms): 229 to 808 s each on 4 vCPUs (AMD EPYC).", "one phase's search with PET-MAD, and its r²SCAN+rVV10 relaxations in our DFT code, 5 runs (96 atoms): 165 to 654 s each on 8 vCPUs (AMD EPYC).", "tighter r²SCAN+rVV10 relaxations of the phases in our DFT code, 9 runs (96 atoms): 54 to 86 s each on 8 vCPUs (AMD EPYC, Intel Xeon).", "r²SCAN+rVV10 single points in our DFT code, with a search for lower electronic states and Bader charges (96 atoms): 1,097 s on 8 vCPUs (AMD EPYC).", "the phases, bands and saddle relaxed again in r²SCAN, in our DFT code, with steps from PET-MAD (96 atoms): 542 s on 4 vCPUs (AMD EPYC).", "tighter r²SCAN relaxations of the phases in our DFT code (96 atoms): 184 s on 8 vCPUs (AMD EPYC).", "r²SCAN single points in our DFT code, with a search for lower electronic states (96 atoms): 334 s on 8 vCPUs (AMD EPYC).", "the phases, bands and saddle relaxed again in PBEsol, in our DFT code, with steps from PET-MAD (96 atoms): 1,298 s on 4 vCPUs (AMD EPYC).", "tighter PBEsol relaxations of the phases in our DFT code (96 atoms): 154 s on 8 vCPUs (AMD EPYC).", "PBEsol single points in our DFT code, with a search for lower electronic states (96 atoms): 92 s on 8 vCPUs (AMD EPYC).", "the phases, bands and saddle relaxed again in LDA, in our DFT code, with steps from PET-MAD (96 atoms): 1,526 s on 4 vCPUs (AMD EPYC).", "tighter LDA relaxations of the phases in our DFT code (96 atoms): 140 s on 8 vCPUs (AMD EPYC).", "LDA single points in our DFT code, with a search for lower electronic states (96 atoms): 92 s on 8 vCPUs (AMD EPYC).", "HSE06 single points in our DFT code, with a search for lower electronic states (96 atoms): 72 s on one H200."]}